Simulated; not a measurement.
{"material": "amorphous AlLuO₃ on 4H-SiC", "family": "amorphous insulators on GaN and silicon carbide", "design": {"channel": "4H-SiC", "host": "Lu", "guest": "Al", "share": 0.5, "nitrogen": 0}, "what": "one cell of amorphous AlLuO₃", "formula": "Al22Lu22O66", "method": "Quenched from the melt with the learned potential PET-MAD, which also gave the vibrations, and relaxed with its cell in r²SCAN (our DFT code). The gap with vibrations is from one snapshot, so its difference from the gap at rest is noisy. A gap is at Γ. It passes over one filled level for every 20 anions, and up to as many empty ones that are spread over fewer than ten atoms. The optical permittivity is from r²SCAN in VASP.", "check_against_measurements": {"summary": "Barriers for holes were compared with 18 photoemission values from three groups, mostly of simple oxides on GaN. A change of insulator within one group's values was 0.63 eV off, against 1.03 eV for predicting no change, but among the metal oxides alone it was hardly better than predicting no change. Barriers for electrons failed the same check (1.6 eV off, no better than no change), and oxynitrides, the interface's own dipole and the other properties are unchecked.", "properties": {"barrier for holes": {"bar": "missed, with an error in a change of 0.63 eV, where 0.5 was allowed and predicting no change gives 1.03", "least_change_taken_as_resolved": "0.65 eV"}}, "failed": {"barrier for electrons": "an error in a change of 1.63 eV, against a bar of 0.50 and 1.60 for predicting no change"}}, "known_limit": "Against 12 measured cases on GaN and SiC, ten of this method's conduction edges were within about 0.8 eV, as often high as low. MgO's was about 3 eV too low, and that of an oxide of Al and Ti 1.5 eV too high. So a change in the barrier for electrons between insulators was no better than predicting none.", "caveats": ["By our own rule, a cell is partly crystallised if its cations' strongest Bragg peak is over half a perfect crystal's. Glassy ones have 0.15 to 0.4 of it, and some lie between.", "The hybrid's gaps of these glasses can miss those of real films by about 2 eV either way. Silica's is 9.9 eV against a measured 8.9 (Afanas'ev and Stesmans, 2000), and MgO's barriers on GaN are 2.3 eV for holes and 0.1 for electrons, against a measured 1.2 and 2.8 (Supardan and colleagues, 2019)."], "quench_ps": 13.8, "partly_crystallised": false, "density_g_cm3": 6.291, "optical_permittivity_zz": 3.128, "gap_ev": {"r2scan": 4.054, "hse06": 5.171, "dielectric_dependent_pbe0": 6.574, "dielectric_dependent_pbe0_with_vibrations": 6.313}, "cations": {"Al": {"anions_around": 4.318, "median_bond_angstrom": 1.786}, "Lu": {"anions_around": 6.136, "median_bond_angstrom": 2.244}}, "largest_force_left_ev_angstrom": 0.022, "structure_from_learned_potential": {"lattice_angstrom": [[11.364, 0.0, 0.0], [0.0, 11.364, 0.0], [0.0, 0.0, 11.364]], "sites_fractional": [["O", 0.3603, 0.9783, 0.1571], ["O", 0.1032, 0.2294, 0.0799], ["O", 0.15, 0.1156, 0.7696], ["Lu", 0.6264, 0.3109, 0.1393], ["O", 0.574, 0.9934, 0.5869], ["Al", 0.7649, 0.08, 0.3049], ["O", 0.0619, 0.0414, 0.5314], ["O", 0.8218, 0.5788, 0.6933], ["O", 0.5556, 0.4688, 0.2796], ["Lu", 0.3252, 0.2021, 0.7145], ["O", 0.3844, 0.827, 0.5245], ["Al", 0.49, 0.6093, 0.2371], ["O", 0.9056, 0.3472, 0.437], ["O", 0.0673, 0.858, 0.9432], ["Al", 0.0327, 0.0859, 0.6719], ["O", 0.8205, 0.8034, 0.6431], ["Al", 0.5494, 0.0817, 0.7105], ["Lu", 0.8212, 0.4066, 0.5962], ["Al", 0.0003, 0.1205, 0.1355], ["Al", 0.198, 0.5751, 0.2923], ["Al", 0.6419, 0.7851, 0.3262], ["O", 0.463, 0.6414, 0.0905], ["O", 0.4217, 0.2972, 0.179], ["Al", 0.4114, 0.3969, 0.2913], ["O", 0.0385, 0.97, 0.1653], ["O", 0.0167, 0.6867, 0.5938], ["O", 0.9235, 0.7493, 0.1453], ["O", 0.4908, 0.7498, 0.3006], ["O", 0.1552, 0.2084, 0.3959], ["O", 0.6742, 0.6337, 0.9543], ["O", 0.1699, 0.4148, 0.8277], ["Al", 0.0897, 0.1486, 0.9239], ["O", 0.1821, 0.9465, 0.3596], ["O", 0.282, 0.6174, 0.7027], ["O", 0.2166, 0.5791, 0.9787], ["O", 0.1589, 0.8629, 0.6855], ["Lu", 0.8418, 0.1897, 0.8218], ["Lu", 0.9837, 0.8349, 0.7633], ["Lu", 0.5101, 0.4071, 0.5568], ["O", 0.4194, 0.613, 0.8832], ["Lu", 0.7184, 0.7053, 0.7833], ["O", 0.4589, 0.9824, 0.3637], ["O", 0.5275, 0.1285, 0.0437], ["O", 0.1487, 0.464, 0.3983], ["O", 0.8487, 0.7879, 0.8906], ["Lu", 0.2653, 0.941, 0.8129], ["O", 0.3702, 0.3513, 0.4324], ["Al", 0.2149, 0.3381, 0.4628], ["Lu", 0.3549, 0.1848, 0.0428], ["O", 0.6485, 0.1615, 0.2523], ["O", 0.7398, 0.3163, 0.7356], ["O", 0.3882, 0.2644, 0.8812], ["O", 0.3179, 0.0758, 0.5453], ["Lu", 0.963, 0.1797, 0.4391], ["Al", 0.1942, 0.0675, 0.4539], ["O", 0.5098, 0.23, 0.6654], ["Lu", 0.0843, 0.4094, 0.0038], ["Al", 0.9761, 0.5835, 0.7052], ["Al", 0.5368, 0.5692, 0.9728], ["O", 0.2021, 0.3113, 0.6161], ["O", 0.0624, 0.6416, 0.8181], ["O", 0.5431, 0.7246, 0.7045], ["Lu", 0.9635, 0.4746, 0.3277], ["Lu", 0.2085, 0.7294, 0.5692], ["O", 0.5194, 0.4669, 0.7348], ["Lu", 0.2053, 0.9189, 0.073], ["O", 0.4122, 0.034, 0.7618], ["O", 0.9011, 0.1396, 0.2514], ["O", 0.6982, 0.9296, 0.3036], ["Lu", 0.5437, 0.013, 0.1981], ["Al", 0.3326, 0.6851, 0.0102], ["O", 0.0123, 0.2766, 0.8658], ["O", 0.4515, 0.589, 0.5487], ["Al", 0.6588, 0.0907, 0.9745], ["O", 0.7257, 0.2327, 0.981], ["O", 0.3467, 0.5387, 0.2681], ["O", 0.8471, 0.5866, 0.4273], ["Al", 0.8781, 0.7105, 0.522], ["Al", 0.7088, 0.5174, 0.3457], ["Lu", 0.8873, 0.9058, 0.0285], ["Al", 0.5103, 0.7317, 0.5513], ["Al", 0.2034, 0.5639, 0.8231], ["Al", 0.0787, 0.3318, 0.7202], ["O", 0.1762, 0.7092, 0.3742], ["O", 0.9229, 0.0151, 0.7509], ["O", 0.2216, 0.0691, 0.9636], ["Lu", 0.5746, 0.3214, 0.8384], ["Al", 0.4355, 0.9799, 0.5134], ["O", 0.967, 0.2253, 0.6481], ["O", 0.6714, 0.4418, 0.4796], ["Lu", 0.0592, 0.6787, 0.0243], ["O", 0.7992, 0.0908, 0.4549], ["O", 0.7916, 0.4535, 0.2232], ["O", 0.8944, 0.8306, 0.4234], ["O", 0.3131, 0.8226, 0.9428], ["Al", 0.441, 0.6022, 0.7261], ["Lu", 0.0332, 0.835, 0.3033], ["O", 0.0031, 0.4468, 0.6552], ["O", 0.6424, 0.7699, 0.479], ["O", 0.9427, 0.5273, 0.0039], ["Lu", 0.746, 0.9292, 0.5246], ["O", 0.6589, 0.085, 0.8185], ["O", 0.229, 0.7446, 0.1469], ["Lu", 0.332, 0.8503, 0.3056], ["Lu", 0.7981, 0.6047, 0.0933], ["O", 0.6817, 0.6529, 0.2556], ["O", 0.5704, 0.4236, 0.9997], ["O", 0.9532, 0.0879, 0.9861], ["O", 0.7107, 0.9752, 0.0598], ["O", 0.0892, 0.5346, 0.1865]]}, "structure_after_r2scan": {"lattice_angstrom": [[11.079, -0.292, -0.093], [-0.292, 11.577, -0.252], [-0.093, -0.252, 11.329]], "sites_fractional": [["O", 0.3792, 0.8664, 0.1433], ["O", 0.0963, 0.2381, 0.0829], ["O", 0.1486, 0.1084, 0.7775], ["Lu", 0.6361, 0.3163, 0.1525], ["O", 0.5837, 0.0048, 0.5797], ["Al", 0.7543, 0.0736, 0.2982], ["O", 0.0717, 0.0427, 0.5207], ["O", 0.8316, 0.5625, 0.7046], ["O", 0.554, 0.4709, 0.2913], ["Lu", 0.33, 0.1968, 0.7041], ["O", 0.3891, 0.8316, 0.5241], ["Al", 0.4922, 0.6055, 0.2433], ["O", 0.9045, 0.3384, 0.443], ["O", 0.063, 0.8845, 0.941], ["Al", 0.0375, 0.0824, 0.6633], ["O", 0.8235, 0.7823, 0.646], ["Al", 0.5545, 0.0915, 0.7042], ["Lu", 0.827, 0.3957, 0.6068], ["Al", 0.988, 0.129, 0.1324], ["Al", 0.1958, 0.5583, 0.3113], ["Al", 0.6474, 0.787, 0.3292], ["O", 0.4483, 0.6451, 0.1002], ["O", 0.4303, 0.2963, 0.1815], ["Al", 0.4089, 0.3952, 0.2953], ["O", 0.0175, 0.9804, 0.1628], ["O", 0.0199, 0.6809, 0.5923], ["O", 0.9078, 0.7539, 0.1365], ["O", 0.49, 0.7335, 0.3299], ["O", 0.1578, 0.2091, 0.3915], ["O", 0.66, 0.6458, 0.9584], ["O", 0.1792, 0.4335, 0.8404], ["Al", 0.0902, 0.1565, 0.9304], ["O", 0.1899, 0.9562, 0.3253], ["O", 0.2868, 0.6194, 0.697], ["O", 0.2124, 0.5996, 0.0008], ["O", 0.163, 0.8705, 0.6847], ["Lu", 0.8467, 0.1801, 0.8158], ["Lu", 0.9863, 0.8341, 0.7584], ["Lu", 0.5189, 0.4115, 0.5574], ["O", 0.4076, 0.5905, 0.8719], ["Lu", 0.7179, 0.6836, 0.7812], ["O", 0.4553, 0.9759, 0.3494], ["O", 0.4902, 0.0897, 0.0266], ["O", 0.1466, 0.4597, 0.4185], ["O", 0.8583, 0.7744, 0.889], ["Lu", 0.2652, 0.9469, 0.8248], ["O", 0.3707, 0.3515, 0.4355], ["Al", 0.2144, 0.3377, 0.4709], ["Lu", 0.3612, 0.2116, 0.0266], ["O", 0.6394, 0.1508, 0.2384], ["O", 0.7505, 0.3103, 0.7476], ["O", 0.401, 0.2782, 0.8685], ["O", 0.3282, 0.0793, 0.5307], ["Lu", 0.963, 0.1762, 0.438], ["Al", 0.2011, 0.0699, 0.4354], ["O", 0.5191, 0.2376, 0.6644], ["Lu", 0.0866, 0.4281, 0.0152], ["Al", 0.99, 0.581, 0.7056], ["Al", 0.519, 0.5748, 0.9796], ["O", 0.2073, 0.3088, 0.6235], ["O", 0.0805, 0.6534, 0.815], ["O", 0.5465, 0.7332, 0.7023], ["Lu", 0.9567, 0.4613, 0.3312], ["Lu", 0.2126, 0.7293, 0.5768], ["O", 0.5541, 0.4881, 0.7324], ["Lu", 0.1963, 0.9363, 0.0889], ["O", 0.4139, 0.0401, 0.7569], ["O", 0.8902, 0.1504, 0.2483], ["O", 0.6961, 0.9208, 0.273], ["Lu", 0.5371, 0.9867, 0.1766], ["Al", 0.3156, 0.7248, 0.0583], ["O", 0.0222, 0.2792, 0.8672], ["O", 0.4624, 0.5885, 0.5455], ["Al", 0.6365, 0.0905, 0.9657], ["O", 0.6935, 0.2368, 0.985], ["O", 0.3432, 0.5296, 0.2704], ["O", 0.8501, 0.5903, 0.4171], ["Al", 0.8842, 0.7117, 0.5159], ["Al", 0.7077, 0.5203, 0.3496], ["Lu", 0.8719, 0.9069, 0.0249], ["Al", 0.5151, 0.7364, 0.5446], ["Al", 0.2389, 0.5791, 0.8426], ["Al", 0.0903, 0.3414, 0.7319], ["O", 0.1807, 0.7001, 0.3801], ["O", 0.9089, 0.0035, 0.714], ["O", 0.2236, 0.0814, 0.9804], ["Lu", 0.5879, 0.3432, 0.8428], ["Al", 0.4441, 0.9825, 0.5019], ["O", 0.9693, 0.2175, 0.65], ["O", 0.6823, 0.4397, 0.4809], ["Lu", 0.0467, 0.6986, 0.9997], ["O", 0.7989, 0.0758, 0.4468], ["O", 0.7829, 0.4476, 0.2245], ["O", 0.9019, 0.8323, 0.4277], ["O", 0.2871, 0.817, 0.9427], ["Al", 0.4488, 0.6048, 0.7172], ["Lu", 0.0257, 0.831, 0.2859], ["O", 0.0136, 0.4434, 0.6586], ["O", 0.6541, 0.7873, 0.4832], ["O", 0.9382, 0.534, 0.0029], ["Lu", 0.7688, 0.9363, 0.558], ["O", 0.6662, 0.0799, 0.8119], ["O", 0.1727, 0.7632, 0.1544], ["Lu", 0.3269, 0.8283, 0.3177], ["Lu", 0.7869, 0.5996, 0.0904], ["O", 0.6769, 0.6506, 0.2563], ["O", 0.5764, 0.4408, 0.017], ["O", 0.942, 0.0931, 0.9775], ["O", 0.6984, 0.9796, 0.0408], ["O", 0.0894, 0.5064, 0.2012]]}, "run_times": ["r²SCAN and HSE06 on the channel's crystal in our DFT code (8 atoms): 8 s on 16 vCPUs (Intel Xeon).", "melt, quench and vibrations of the glass with PET-MAD, 6 runs (110 atoms): 2,992 to 3,443 s each on 4 vCPUs (AMD EPYC).", "r²SCAN relaxation of the glass in our DFT code, 6 runs (110 atoms): 153 to 963 s each on 16 vCPUs (AMD EPYC, Intel Xeon).", "levels of the glass in our DFT code, once with HSE06 and twice with dielectric-dependent PBE0, 6 runs (110 atoms): 305 to 1,086 s each on 16 vCPUs (AMD EPYC, Intel Xeon).", "melt and quench of the insulator on the channel with PET-MAD, 10 runs (285 atoms): 688 to 1,460 s each on 16 vCPUs (AMD EPYC, Intel Xeon).", "r²SCAN relaxation of the stack in our DFT code, 10 runs (381 atoms): 177 to 743 s each on 16 vCPUs (AMD EPYC, Intel Xeon)."]}